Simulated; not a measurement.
{"formula": "Sr2CaTeO6", "space_group": "P2_1/c", "property": "electronic permittivity and Born charges", "method": {"name": "HSE06 perturbation theory, with the ions held, on the structure from r²SCAN", "program": "dft", "known_error": "In our tests of HSE06 on 19 crystals without moments, the electronic permittivity was typically 2% from the measured one, and at worst 35% too low."}, "notes": ["Those differ slightly, which adds to the error of any difference between the runs, and can by itself fail a check.", "The indices and the reflectance, at normal incidence, hold well below the gap and above the vibrations, and the polarisability is by Clausius and Mossotti's relation. A single permittivity is a mean over directions, and the single index and the reflectance follow from the mean electronic permittivity. The principal indices are listed lowest first, and the birefringence is their spread.", "Tensors have x along a and y in the plane of a and b, and a Born tensor is that of the atom at its site's listed position, with a row for each direction of the field. An element's sites are numbered in the structure's order.", "The structure's stability wasn't tested in HSE06.", "The values leave out spin–orbit coupling.", "The remaining notes are on the crystal's structure and ground state.", "The gap in r²SCAN is typically 20 to 30% too narrow, by our tests."], "caution": "Some of these results are doubtful; see the notes after them.", "values": {"electronic_permittivity": 3.31, "refractive_index": 1.82, "principal_refractive_indices": [1.816, 1.82, 1.824], "birefringence": 0.009, "reflectance_below_the_gap": 0.085, "electronic_polarisability_Å3_per_formula_unit": 14.5, "electronic_permittivity_tensor": [[3.33, 0, -0.01], [0, 3.31, 0], [-0.01, 0, 3.3]], "born_charges_e": [{"site": "Sr", "mean": 2.48, "tensor": [[2.52, -0.1, -0.06], [-0.1, 2.48, 0.03], [0.03, 0.07, 2.45]]}, {"site": "Ca", "mean": 2.65, "tensor": [[2.64, -0.15, 0.23], [0.1, 2.66, 0.04], [-0.17, 0.08, 2.65]]}, {"site": "Te", "mean": 4.87, "tensor": [[4.86, -0.07, -0.1], [-0.04, 4.86, -0.07], [-0.01, -0.04, 4.88]]}, {"site": "O1", "mean": -2.08, "tensor": [[-1.84, -0.06, -0.2], [-0.08, -1.7, 0.08], [-0.18, 0.06, -2.72]]}, {"site": "O2", "mean": -2.08, "tensor": [[-2.35, 0.48, 0.07], [0.47, -2.15, -0.04], [0.1, -0.05, -1.75]]}, {"site": "O3", "mean": -2.08, "tensor": [[-2.09, -0.46, 0.13], [-0.5, -2.4, 0.16], [0.14, 0.17, -1.74]]}]}, "structure": {"cell": {"a": 5.795, "b": 5.858, "c": 10.037, "beta": 125.04}, "sites": [["Sr", "4e", 0.258, 0.0362, 0.7499], ["Ca", "2a", 0, 0, 0], ["Te", "2d", 0.5, 0, 0.5], ["O", "4e", 0.1958, 0.0226, 0.2723], ["O", "4e", 0.273, 0.6927, 0.0379], ["O", "4e", 0.3551, 0.2342, 0.0435]], "relaxed_in": "r²SCAN", "starting_structure": "a measured one from the Crystallography Open Database"}, "ground_state": {"method": "r²SCAN", "program": "dft", "energy_above_hull_meV_per_atom": 0, "magnetic_order": "none"}, "notes_on_the_results": {"notes": ["The field's k-mesh was a little too coarse. So HSE06's response is corrected by two thirds of the change that r²SCAN shows from that mesh to a converged one, since HSE06's electronic permittivity changed by about that share in our tests. Uncorrected, the mean electronic permittivity is 3.28."]}, "run_times": {"this_property": ["HSE06 single point (20 atoms, 8 k-points): 11 s on 16 vCPUs (AMD EPYC).", "HSE06 DFPT permittivity and Born charges with their ground state (20 atoms, 8 k-points): 6.5 min on 16 vCPUs (AMD EPYC).", "r²SCAN DFPT permittivity and Born charges with their ground state (20 atoms, 8 k-points): 39 s on 16 vCPUs (AMD EPYC).", "r²SCAN DFPT permittivity and Born charges with their ground state (20 atoms, 36 k-points, further k-points of its own for the field's response): 15 s on 16 vCPUs (AMD EPYC).", "Together these used 2.0 vCPU-hours."]}}